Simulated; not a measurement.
{"formula": "Pt5As2", "space_group": "C2/c", "property": "electric field gradients and quadrupole couplings", "method": {"name": "r²SCAN", "program": "dft", "known_error": "In our tests on 74 crystals, 83 quadrupole couplings of various elements lay typically 10% from the measured ones, and within 25% four times in five, though small ones can be far off."}, "notes": ["The gradients are for atoms at rest. Vzz is the tensor's principal value of largest size. A coupling is the size of eQVzz/h, for the isotope's tabulated quadrupole moment Q (Stone, IAEA, INDC(NDS)-0833, 2021). A site's number counts its element's sites in the structure's order.", "Spin–orbit coupling is left out, which can move the gradients at and beside Pt. In our tests it moved some heavy elements' by next to nothing, and Bi's in Bi₂Se₃ by over half."], "caution": "Some of these results are doubtful; see the notes after them.", "values": {"sites": {"Pt1": {"Vzz_1e21_V_per_m2": null}, "Pt2": {"Vzz_1e21_V_per_m2": null}, "Pt3": {"Vzz_1e21_V_per_m2": null}, "As": {"Vzz_1e21_V_per_m2": 4.74, "asymmetry": 0.78, "Vzz_axis": "at 54° to its shortest bond (to Pt)", "isotope": "75As", "quadrupole_coupling_size_MHz": 35.6, "highest_NQR_line_MHz": 19.5}}}, "structure": {"cell": {"a": 11.024, "b": 5.593, "c": 7.582, "beta": 98.18}, "sites": [["Pt", "4e", 0, 0.0974, 0.25], ["Pt", "8f", 0.1187, 0.2583, 0.9655], ["Pt", "8f", 0.137, 0.225, 0.5882], ["As", "8f", 0.1604, 0.4045, 0.2769]], "relaxed_in": "r²SCAN", "starting_structure": "a calculated one from the Open Quantum Materials Database"}, "ground_state": {"method": "r²SCAN", "program": "dft", "energy_above_hull_meV_per_atom": 0, "magnetic_order": "none"}, "notes_on_the_results": {"notes": ["In 10²¹ V/m², Vzz comes out as +8.35 (asymmetry 0.71) at Pt1, +4.91 (asymmetry 0.59) at Pt2 and −8.79 (asymmetry 0.64) at Pt3. That isn't given as a value, since it's what is left of large parts that cancel, on which our codes have disagreed.", "By Löwdin's projections, As's p orbital along the axis of Vzz holds 1.09 electrons, and the two across it 1.16 each on average. These counts move charge from anions to cations, so they compare only between sites with like neighbours, and to about 0.03 electron. In our tests an imbalance of under 0.2 electron followed the gradient poorly."]}, "run_times": {"this_property": ["r²SCAN single point with electric field gradients, 2 runs (14 atoms): 14 s (450 k-points) and 23 s (972 k-points) on 16 vCPUs (AMD EPYC).", "r²SCAN single point (14 atoms, 450 k-points): 25 s on 16 vCPUs (AMD EPYC).", "Together these used 17 vCPU-minutes."]}}